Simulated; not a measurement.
{"formula": "Ca12MgCu5", "space_group": "Immm", "property": "orbital make-up of the electronic states", "method": {"name": "r²SCAN, with Löwdin's projections of the states", "program": "our DFT code", "known_error": "In our tests on 61 crystals, our DFT code and VASP agreed within 0.05 eV on a centre and 1 point on a share nine times in ten, but another choice of orbitals often changes a share by 10 to 60% of itself, and typically moves a centre by 0.1 eV, or by 0.3 for an early metal's d and 0.7 for a metal's p."}, "notes": ["Our DFT code projects the states on free atoms' orbitals, made orthogonal by Löwdin's method, and our own script averages over energy, so counts and shares are approximate.", "A shell's centre is the mean energy of the middle 80% of its filled states, over all its element's atoms, and its marks are the means around their 10% and 90% points. Its count includes its share of the bonds, so a formally empty shell has one too.", "Energies are from the Fermi level, and states are counted down to −12 eV. A shell may have gaps between its marks, so its centre is a mean and needn't be a level. Weight in a distant band can pull a mark far out, and the centre too.", "Densities of states are of both spins, and are converged to about 5%, except beside narrow peaks and in dips. Those at the Fermi level are averaged over about 0.1 eV, so beside a steep edge they take in its tail.", "The empty d shell of Ca is projected on for the shares, and not for the counts.", "The d shell of Ca is wide enough to take in part of the neighbours' states, so its weight at the Fermi level can be too high."], "caution": "Some of these results are doubtful; see the notes after them.", "values": {"filled_shells": {"Cu 3d": {"electrons_per_atom": 9.9, "centre_eV": -2.97, "lower_mark_eV": -3.5, "upper_mark_eV": -2.6}}, "states_at_the_fermi_level_per_eV_per_atom": 0.82, "mean_states_per_eV_per_atom_in_ranges_from_the_fermi_level": {"−1.5 to 0 eV": 0.5, "−0.3 to 0 eV": 0.67, "0 to 0.3 eV": 0.98, "0 to 1.5 eV": 0.91}, "shares_at_the_fermi_level_percent": {"Ca 3d": 56, "Cu 3d": 2, "the rest": 42}, "states_at_the_fermi_level_per_eV_per_atom_of_its_element": {"Ca 3d": 0.69, "Cu 3d": 0.048}}, "structure": {"cell": {"a": 9.906, "b": 10.098, "c": 10.89}, "sites": [["Ca", "8l", 0, 0.191, 0.2813], ["Ca", "8m", 0.3069, 0, 0.1774], ["Ca", "8n", 0.2115, 0.3182, 0], ["Mg", "2a", 0, 0, 0], ["Cu", "2c", 0.5, 0.5, 0], ["Cu", "4h", 0, 0.3772, 0.5], ["Cu", "4j", 0.5, 0, 0.3886]], "relaxed_in": "r²SCAN", "starting_structure": "a calculated one from the Alexandria database"}, "ground_state": {"method": "r²SCAN", "program": "our DFT code", "energy_above_hull_meV_per_atom": 38, "magnetic_order": "none"}, "notes_on_the_results": {"notes": ["Within 1.5 eV of the Fermi level the density of states, per eV and atom and averaged over about 0.1 eV, is highest (1.14) at +0.55 eV. Within 1.5 eV of the Fermi level it is lowest (0.29) at −1.25 eV.", "The rest of the states lies in shells that aren't named, such as most elements' outer s, or in no orbital, as between the atoms. At the Fermi level it is so large that the named shells are a poor description. Most metals' empty p shells aren't projected on, so their neighbours' counts and shares take in part of that weight."]}, "run_times": {"this_property": ["Our DFT code, r²SCAN single point with density of states, 2 runs (18 atoms, 5×5×5 k-mesh, 10×10×10 k-mesh for the density of states): 3.0 to 3.2 min each on 16 vCPUs (Intel Xeon).", "Of these, the runs added for the analysis of the shells (methods run: r²SCAN) used 51 vCPU-minutes.", "Of these, the runs added for the analysis of the Fermi level (methods run: r²SCAN) used 49 vCPU-minutes.", "A calculation may also rest on runs that weren't added for it."]}}